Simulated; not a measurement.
{"formula": "BaMgSnSb2", "space_group": "Cmc2_1", "property": "relaxed structure and formation energy", "method": {"name": "r²SCAN+rVV10", "program": "dft", "known_error": "On compounds with a large volume per atom in our tests, it missed measured formation enthalpies by 0.06 eV per atom and volumes by 1.7% on average. Its competing phases and elements may have used one too. Put on one zero, their energies agreed within 0.13 meV per atom in nine of ten, but about one magnetic run in fifty ended in another state."}, "notes": ["A learned potential took the relaxation's first steps, and DFT finished it. No distortion of lower symmetry was looked for, except any that an order of spins or orbitals brings, so the crystal may be unstable against one.", "The values with spin–orbit coupling rest on a further run, with no atom moved. All the others leave it out.", "The hull is built from a list of measured and predicted phases of these elements, in the same method. Most of those were relaxed by a learned potential and then loosely by DFT, which in a few left the potential's cell as it was.", "The states at the Fermi level are averaged over about 0.1 eV.", "A label such as Sb1 counts that element's sites, in the structure's order.", "Our list of phases has no other structure of this formula, so none was compared."], "values": {"formation_energy_eV_per_atom": -0.673, "energy_above_hull_meV_per_atom": 78, "cohesive_energy_eV_per_atom": 3.29, "band_gap_eV": 0.0, "states_at_fermi_level_per_eV_per_atom": 0.08, "unenhanced_sommerfeld_coefficient_mJ_per_K2_per_mol_of_atoms": 0.2, "density_g_per_cm3": 5.3, "volume_Å3_per_atom": 32.86, "magnetic_order": "none", "formation_energy_with_spin_orbit_eV_per_atom": -0.672, "band_gap_with_spin_orbit_eV": 0.0, "states_at_fermi_level_with_spin_orbit_per_eV_per_atom": 0.08, "dimensions_of_bonding": 3, "is_polar": true, "nearest_neighbours_Å": {"Mg–Sb": 2.85, "Sn–Sb": 3.03, "Ba–Sb": 3.47}, "neighbours": {"Ba": "6 Sb at 3.47 to 3.79 Å, 1 Sn at 3.66 Å and 1 Mg at 3.95 Å [1 more Sn at 4.12 Å]", "Mg": "4 Sb (1 at 2.85, 2 at 2.87 and 1 at 2.90 Å), 4 Sn (2 at 3.60 and 2 at 3.63 Å) and 1 Ba at 3.95 Å", "Sn": "5 Sb (1 at 3.03, 2 at 3.06 and 2 at 3.47 Å), 4 Mg (2 at 3.60 and 2 at 3.63 Å) and 1 Ba at 3.66 Å [1 more Ba at 4.12 Å]", "Sb1": "2 Mg at 2.87 Å, 1 Sn at 3.03 Å and 4 Ba (2 at 3.52, 1 at 3.75 and 1 at 3.79 Å)", "Sb2": "2 Mg at 2.85 and 2.90 Å, 4 Sn (2 at 3.06 and 2 at 3.47 Å) and 2 Ba at 3.47 Å"}, "shortest_distances_of_other_pairs_Å": {"Sn–Sn": 3.88}, "lowest_mixture_of_other_formulas": [{"formula": "BaMg2Sb2", "space_group": "P-3m1", "share_of_atoms": 0.5, "formation_energy_eV_per_atom": -0.958, "structure_is_from": "the Materials Project"}, {"formula": "Ba2Sn3Sb6", "space_group": "Pnma", "share_of_atoms": 0.183, "formation_energy_eV_per_atom": -0.525, "structure_is_from": "the Materials Project"}, {"formula": "Ba2Sb3", "space_group": "P2_1/c", "share_of_atoms": 0.167, "formation_energy_eV_per_atom": -1.057, "structure_is_from": "the Materials Project"}, {"formula": "Sn", "share_of_atoms": 0.15}], "energy_above_that_mixture_meV_per_atom": 78}, "structure": {"cell": {"a": 4.845, "b": 18.042, "c": 7.518}, "sites": [["Ba", "4a", 0, 0.186, 0], ["Mg", "4a", 0, 0.4005, 0.1082], ["Sn", "4a", 0, 0.0266, 0.3012], ["Sb", "4a", 0, 0.1722, 0.5026], ["Sb", "4a", 0, 0.4515, 0.4742]], "relaxed_in": "r²SCAN+rVV10", "before_relaxation": {"source": "a calculated one from the Open Quantum Materials Database", "space_group": "Cmc2_1", "cell": {"a": 4.907, "b": 18.234, "c": 7.482}, "sites": [["Ba", "4a", 0, 0.1887, 0], ["Mg", "4a", 0, 0.4019, 0.1149], ["Sn", "4a", 0, 0.0229, 0.3011], ["Sb", "4a", 0, 0.1697, 0.5041], ["Sb", "4a", 0, 0.4489, 0.4922]]}}, "notes_on_the_results": {"notes": ["The formation energy is relative to bcc Ba, hcp Mg, grey Sn and rhombohedral Sb.", "No moments survive from a start with parallel spins.", "It has no gap, as the valence and conduction bands overlap, by at least 0.63 eV.", "With spin–orbit coupling it has no gap, as the valence and conduction bands overlap by at least 0.65 eV. Without it there is none, as they overlap by at least 0.63 eV. The two overlaps come from different k-points, so a change in them needn't all be the coupling's."]}, "run_times": {"relaxation_and_ground_state": ["The learned potential PET-MAD, first guess at the structure, which DFT may not use (10 atoms): 9 s on 4 vCPUs (AMD EPYC).", "r²SCAN+rVV10 single point, 2 runs (10 atoms): 26 s (135 k-points, light settings) and 39 s (36 k-points, spin-polarised) on 4 vCPUs (AMD EPYC).", "r²SCAN+rVV10 single point, 2 runs (10 atoms): 15 s (135 k-points, spin-polarised, light settings) and 16 s (320 k-points) on 16 vCPUs (AMD EPYC).", "r²SCAN+rVV10 relaxation (10 atoms, 144 k-points, 8 steps): 24 s on 16 vCPUs (AMD EPYC).", "r²SCAN+rVV10 single point with band energies, 3 runs (10 atoms, 160 k-points): from 13 s (bands at 19 k-points) to 38 s (bands at 419 k-points) on 16 vCPUs (AMD EPYC), summing to 79 s.", "r²SCAN+rVV10 single point with density of states (10 atoms, 72 k-points, 576-point k-mesh for the density of states): 21 s on 16 vCPUs (AMD EPYC).", "r²SCAN+rVV10+SOC single point with density of states (10 atoms, 72 k-points, 576-point k-mesh for the density of states): 1.9 min on 16 vCPUs (AMD EPYC).", "r²SCAN+rVV10+SOC single point with band energies (10 atoms, 72 k-points, bands at 13 k-points): 26 s on 16 vCPUs (AMD EPYC).", "Together these used 84 vCPU-minutes."]}}